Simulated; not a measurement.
{"formula": "AgCuZnSnTe4", "space_group": "I-4", "property": "point defect", "of": {"defect": "N on Te's site"}, "method": {"name": "r²SCAN+rVV10 supercell at one k-point, searched from several starting structures in PBEsol, corrected for its size, and set against HSE06's band edges", "program": "VASP 6.6.1, with our DFT code for the band edges and the permittivity, and pydefect 0.10.1 for the correction", "known_error": "Twenty-four acceptors' levels were 0.26 eV from measured ones on average, and mostly too deep; formation energies were 0.5 eV off for Schottky and Frenkel pairs, nearly all in halides, and a like calculation of neutral oxygen vacancies was 0.8 eV off; those tests had no host whose gap r²SCAN closes."}, "notes": ["Charges from +1 to −1 were calculated, in a supercell of 48 atoms whose images lie 11.6 Å apart. There, at one mean-value k-point, away from Γ, VASP relaxed ten defect structures with PBEsol, and then, with r²SCAN+rVV10, the best at each charge that the defect held. A relaxation stops, often at its first step in the second functional, once it is predicted to gain under 4 meV more in the first or 8 meV in the second, and that gain is counted. One that runs out of steps may have up to 50 meV left. The size correction (after Kumagai and Oba) uses a static permittivity of 10.8 to 11.4 by axis, from our DFT code's perturbation theory with r²SCAN. That functional gives this crystal next to no gap, so the permittivity is a rough one, from a coarse k-mesh that avoids the points of high symmetry, and with the response to a field in HSE06.", "N₂ is taken as no richer than at 1000 K and 1 bar, and all else is at 0 K.", "The remaining notes are on the crystal's structure and ground state.", "r²SCAN+rVV10 puts Cu's and Ag's filled d levels too high, so such a compound's gap is typically 0.6 to 1.1 eV too narrow, and can close."], "caution": "Some of these results are doubtful; see the notes after them.", "values": {"host_band_gap_eV": 0.44, "stable_charges": [0, -1], "transition_levels": [{"charges": "0/-1", "above_valence_band_eV": 0.06, "below_conduction_band_eV": 0.38, "kind": "shallow acceptor"}], "formation_energy_with_fermi_level_at_valence_band_top_eV": {"0": 3.46, "-1": 3.52}, "formation_energy_with_fermi_level_in_mid_gap_eV": 3.3, "growth_for_these_energies": {"favours_the_defect": "most", "chemical_potentials_from_elements_at_0_K_eV": {"N": -1.03, "Te": 0.0}, "in_equilibrium_with": ["the phases into which the crystal would decompose, in its place", "N₂ gas at 1000 K and 1 bar", "elemental Te"]}}, "structure": {"cell": {"a": 6.198, "c": 12.423}, "sites": [["Ag", "2a", 0, 0, 0], ["Cu", "2b", 0, 0, 0.5], ["Zn", "2c", 0, 0.5, 0.25], ["Sn", "2d", 0, 0.5, 0.75], ["Te", "8g", 0.2263, 0.2468, 0.3807]], "relaxed_in": "r²SCAN+rVV10", "starting_structure": "a calculated one from the Open Quantum Materials Database"}, "ground_state": {"method": "r²SCAN+rVV10", "program": "our DFT code", "energy_above_hull_meV_per_atom": 26, "magnetic_order": "none"}, "notes_on_the_results": {"notes": ["Aligned by the mean electrostatic potential, HSE06's valence-band top lies 0.34 eV below r²SCAN+rVV10's, and its conduction-band bottom 0.12 eV above r²SCAN+rVV10's, whose bands overlap by 0.03 eV with the supercell's settings. Since its bands meet or nearly do, r²SCAN+rVV10's edges needn't be the same states as HSE06's, so whatever rests on them is rough. Spin–orbit coupling is left out, and may narrow that gap by up to a few tenths of an eV. Unless it is said below, a deep level stays put while those edges move, so its depth changes by that edge's shift.", "The level (0/−1) is shallow: no deeper state of its hole was found by a search that began in PBEsol, and a hydrogen-like model with a calculated band mass of 0.53 free-electron masses binds it by roughly 0.058 eV.", "At a charge of −1, it has 1 Cu at 1.95 Å, 1 Zn at 1.97 Å, 1 Sn at 2.07 Å and 1 Ag at 2.25 Å, where Te had 1 Cu at 2.55 Å, 1 Zn at 2.66 Å, 1 Ag at 2.75 Å and 1 Sn at 2.80 Å, and lies 0.3 Å off the site, and one Cu atom has moved 0.7 Å towards the defect's site.", "These energies put the crystal 26 meV per atom above its competing phases of other formulas, which is within the functional's error, so it is taken as level with them, which narrows the chemical potentials' range or fixes them.", "With the Fermi level at the valence-band top, the formation energy is 5.39 eV at a charge of +1. By these runs that charge is never stable, and in a larger cell the defect may not keep it.", "With so narrow a gap in r²SCAN the bands are far from parabolic, so the band mass is rough, and so is a shallow level's depth. Only the nearest neighbours are listed, so longer bonds may be left out."]}, "run_times": {"this_property": ["Our DFT code, r²SCAN single point, 2 runs (8 atoms): 9 s (36 k-points) and 49 s (432 k-points) on 4 vCPUs (Intel Xeon).", "Our DFT code, r²SCAN single point with band energies, 3 runs (8 atoms): from 30 s (75 k-points, bands at 4 k-points) to 54 s (200 k-points, bands at 143 k-points) on 4 vCPUs, summing to 1.9 min.", "Our DFT code, r²SCAN single point with band energies (8 atoms, 200 k-points, bands at 476 k-points): 4 s on one H100 GPU.", "Our DFT code, HSE06 single point with band energies, 2 runs (8 atoms, 75 k-points): 65 s (bands at 3 k-points) and 1.9 min (bands at 2 k-points) on 16 vCPUs (AMD EPYC).", "Our DFT code, HSE06 single point (8 atoms, 75 k-points): 60 s on 16 vCPUs (Intel Xeon 6975P-C).", "Our DFT code, r²SCAN DFPT permittivity and Born charges with their ground state, stopped by an error (8 atoms, 32 k-points): 11 s on 16 vCPUs (AMD EPYC).", "Our DFT code, HSE06 DFPT permittivity and Born charges with their ground state (8 atoms, 32 k-points): 26 min on 16 vCPUs (Intel Xeon 6975P-C).", "Our DFT code, r²SCAN DFPT Γ-point phonons with their ground state (8 atoms, 32 k-points): 63 min on 4 vCPUs (Intel Xeon 6975P-C).", "pydefect, finite-size charge corrections, 9 runs: 3 s each on 4 vCPUs (AMD EPYC), summing to 27 s.", "Its runs, timed or not, include those on the perfect crystal, and any on an element, but not those behind its hull of competing phases."]}}